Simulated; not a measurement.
{"series": "RhH(PF3)3*, on the clean faces of conductors", "what_changes": "the face", "about": "These values are gathered from the members' own records, and the series may have further members that aren't given here. A pair of members is compared in the methods that have both. The methods disagree on it if two put it in opposite orders, each by more than any stated margin, and it's otherwise too close to tell if one is within that margin. Signs are counted likewise. A percentage is null where the mean size is within the margin. Agreement between methods doesn't show that they're right.", "quantities": [{"quantity": "the energy of Rh(solid) + 9 HF(g) + 3 PH3(g) → RhH(PF3)3* + 8.5 H2(g), in eV", "methods_and_checks": ["Plane-wave PAW DFT. rev-vdW-DF2 made the structures and vibrations, from starts that learned potentials proposed, and r²SCAN+rVV10, optB88-vdW and RPBE are single points on those structures. optB88-vdW is close kin to rev-vdW-DF2, so their agreement shows little, and RPBE has no dispersion, so it binds large fragments too weakly. A star marks what is adsorbed. Each fragment is alone in its cell on a clean face, where a film that grows is crowded and rough. Energies are electronic, with no zero-point energy unless they say so. Against 9 binding energies of H, O and small molecules on Ru, Rh and Ir, derived from measurements, the mean absolute error was 0.33 eV (29% of the mean size) in rev-vdW-DF2, 0.49 (43%) in r²SCAN+rVV10, 0.33 (29%) in optB88-vdW and 0.29 (25%) in RPBE. In rev-vdW-DF2, all of them were too strong. RPBE's error is mostly that of NH₃ and two alkanes, which it binds too weakly or not at all. In rev-vdW-DF2, 7 differences between them of over 0.2 eV (0.61 on average) were 25% off, and 100% had the right sign. So rev-vdW-DF2 missed our pass mark (0.2 eV and 25%, with differences under 50% off and 85% right in sign). Trends between faces are barely tested. No measured case had a halogen, a precursor or a large ligand, or was on Mo or a compound. In all 26 whole reactions that were checked against tabulated enthalpies (of metal halides, carbonyls and RuO₄), all four methods put the way from the gaseous precursor to the film too far uphill, by a mean 1.6 to 1.9 eV a molecule (47% to 57% of the mean size). Their spread doesn't show this error, and how it's shared among the steps is unknown."], "members": [{"member": "MnP-type RhSi(011)", "rev-vdW-DF2": -7.87, "r²SCAN+rVV10": -8.9, "optB88-vdW": -8.3, "RPBE": -5.19}, {"member": "Rh(111)", "rev-vdW-DF2": -7.95, "r²SCAN+rVV10": -9.18, "optB88-vdW": -8.41, "RPBE": -4.96}, {"member": "RhAl(110)", "note": "In DFT 1 of its 2 starts didn't stay whole, and the lowest of those became RhH(PF2)(PF3)2* + F*, so this minimum may be a high and short-lived one, whose energy is no guide to how strongly the face binds it.", "rev-vdW-DF2": -8.05, "r²SCAN+rVV10": -9.11, "optB88-vdW": -8.48, "RPBE": -5.19}], "agreement": {"margin": 0.05, "all methods but RPBE": {"on_each_member's_sign": {"agree": 3, "disagree": 0}, "on_each_pair's_order": {"agree": 2, "disagree": 1}}, "all methods": {"on_each_member's_sign": {"agree": 3, "disagree": 0}, "on_each_pair's_order": {"agree": 0, "disagree": 2, "too_close_to_tell": 1}}, "r²SCAN+rVV10 against rev-vdW-DF2": {"on_each_member's_sign": {"agree": 3, "disagree": 0}, "on_each_pair's_order": {"agree": 2, "disagree": 1}, "mean_difference": -1.11, "mean_absolute_difference_as_percent_of_the_mean_size": 13.9, "mean_absolute_difference_in_changes_between_members_as_percent_of_their_mean_size": 111.1}, "optB88-vdW against rev-vdW-DF2": {"on_each_member's_sign": {"agree": 3, "disagree": 0}, "on_each_pair's_order": {"agree": 3, "disagree": 0}, "mean_difference": -0.44, "mean_absolute_difference_as_percent_of_the_mean_size": 5.5, "mean_absolute_difference_in_changes_between_members_as_percent_of_their_mean_size": 16.7}, "RPBE against rev-vdW-DF2": {"on_each_member's_sign": {"agree": 3, "disagree": 0}, "on_each_pair's_order": {"agree": 1, "disagree": 1, "too_close_to_tell": 1}, "mean_difference": 2.84, "mean_absolute_difference_as_percent_of_the_mean_size": 35.7, "mean_absolute_difference_in_changes_between_members_as_percent_of_their_mean_size": 172.2}}}]}